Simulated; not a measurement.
{"series": "On the (10-14) face of a dichloride of the CdCl₂ type, CH₃COOH hands one CH₃COO to a metal atom, and leaves with one of the surface's halogen atoms", "what_changes": "the compound", "about": "These values are gathered from the members' own records, and the series may have further members that aren't given here. A pair of members is compared in the methods that have both. The methods disagree on it if two put it in opposite orders, each by more than any stated margin, and it's otherwise too close to tell if one is within that margin. Signs are counted likewise. A percentage is null where the mean size is within the margin. Agreement between methods doesn't show that they're right.", "quantities": [{"quantity": "the barrier from the lowest earlier minimum on the surface to the saddle, in eV", "methods_and_checks": ["A model of a step in thermal atomic layer etching. Materials and reagents are varied systematically, so this pair needn't be a known or workable etch. A star marks what is bound to the surface. Each gas is the one written molecule, though some would condense or form dimers, as those of Al and Ga do strongly. Plane-wave PAW DFT on slabs in the DFT code, with no zero-point terms. A learned potential proposed the structures, r²SCAN+rVV10 converged them, and any other method is a single point on those. This sort missed our check against the temperatures at which chlorosilanes begin to exchange Cl for F on fluoride powders, which tests only an order. Over 14 cases, the path's highest point over the free reagent in r²SCAN+rVV10 put 16 of 22 like pairs (73%) in the measured order, where the mark was 75% and chance gives 50%. No other reagent or sort of surface was tested. Si(CH₃)₄, which doesn't react, lay above SiCl₄ on 5 of the 5 fluorides that have both values, where the mark was 5 of 6. No single step's measured barrier was found. RPBE has no dispersion term, so can put a state that dispersion binds, as it does a large adsorbed molecule, far too high. The methods' agreement is therefore also counted without it. A search with twice the effort and another seed led DFT to a highest saddle or a product over 0.1 eV lower in 8 of 28 repeated cases (by up to 1.19 eV), and to another sort of outcome in 3. On bare oxides alone, it found a lower one in 4 of 7. "], "members": [{"member": "MgCl₂", "note": "Cl* + CH₃COOH → CH₃COO* + HCl. H goes to a bridging Cl of the same Mg atom. In r²SCAN+rVV10 this path's own products lie 0.4 eV above the saddle. Its own record lists a doubt.", "r²SCAN+rVV10": 0.79, "HSE06-D3(BJ)": 0.87, "rev-vdW-DF2": 0.77, "RPBE": 0.94, "ωB97M-V": 0.76}, {"member": "NiCl₂", "note": "Cl* + CH₃COOH → CH₃COO* + HCl. H goes to a bridging Cl of the same Ni atom. In r²SCAN+rVV10 this path's own products lie 0.2 eV above the saddle.", "r²SCAN+rVV10": 1.15, "HSE06-D3(BJ)": 1.24, "rev-vdW-DF2": 1.19, "RPBE": 1.36, "ωB97M-V": 1.09}], "agreement": {"margin": 0.03, "all methods but RPBE": {"on_each_member's_sign": {"agree": 2, "disagree": 0}, "on_each_pair's_order": {"agree": 1, "disagree": 0}}, "all methods": {"on_each_member's_sign": {"agree": 2, "disagree": 0}, "on_each_pair's_order": {"agree": 1, "disagree": 0}}, "HSE06-D3(BJ) against r²SCAN+rVV10": {"on_each_member's_sign": {"agree": 2, "disagree": 0}, "on_each_pair's_order": {"agree": 1, "disagree": 0}, "mean_difference": 0.085, "mean_absolute_difference_as_percent_of_the_mean_size": 8.8, "mean_absolute_difference_in_changes_between_members_as_percent_of_their_mean_size": 2.8}, "rev-vdW-DF2 against r²SCAN+rVV10": {"on_each_member's_sign": {"agree": 2, "disagree": 0}, "on_each_pair's_order": {"agree": 1, "disagree": 0}, "mean_difference": 0.01, "mean_absolute_difference_as_percent_of_the_mean_size": 3.1, "mean_absolute_difference_in_changes_between_members_as_percent_of_their_mean_size": 16.7}, "ωB97M-V against r²SCAN+rVV10": {"on_each_member's_sign": {"agree": 2, "disagree": 0}, "on_each_pair's_order": {"agree": 1, "disagree": 0}, "mean_difference": -0.045, "mean_absolute_difference_as_percent_of_the_mean_size": 4.6, "mean_absolute_difference_in_changes_between_members_as_percent_of_their_mean_size": 8.3}, "RPBE against r²SCAN+rVV10": {"on_each_member's_sign": {"agree": 2, "disagree": 0}, "on_each_pair's_order": {"agree": 1, "disagree": 0}, "mean_difference": 0.18, "mean_absolute_difference_as_percent_of_the_mean_size": 18.6, "mean_absolute_difference_in_changes_between_members_as_percent_of_their_mean_size": 16.7}}}, {"quantity": "the saddle's energy from the gas, in eV", "methods_and_checks": ["A model of a step in thermal atomic layer etching. Materials and reagents are varied systematically, so this pair needn't be a known or workable etch. A star marks what is bound to the surface. Each gas is the one written molecule, though some would condense or form dimers, as those of Al and Ga do strongly. Plane-wave PAW DFT on slabs in the DFT code, with no zero-point terms. A learned potential proposed the structures, r²SCAN+rVV10 converged them, and any other method is a single point on those. This sort missed our check against the temperatures at which chlorosilanes begin to exchange Cl for F on fluoride powders, which tests only an order. Over 14 cases, the path's highest point over the free reagent in r²SCAN+rVV10 put 16 of 22 like pairs (73%) in the measured order, where the mark was 75% and chance gives 50%. No other reagent or sort of surface was tested. Si(CH₃)₄, which doesn't react, lay above SiCl₄ on 5 of the 5 fluorides that have both values, where the mark was 5 of 6. No single step's measured barrier was found. RPBE has no dispersion term, so can put a state that dispersion binds, as it does a large adsorbed molecule, far too high. The methods' agreement is therefore also counted without it. A search with twice the effort and another seed led DFT to a highest saddle or a product over 0.1 eV lower in 8 of 28 repeated cases (by up to 1.19 eV), and to another sort of outcome in 3. On bare oxides alone, it found a lower one in 4 of 7. "], "members": [{"member": "MgCl₂", "note": "Cl* + CH₃COOH → CH₃COO* + HCl. H goes to a bridging Cl of the same Mg atom. In r²SCAN+rVV10 this path's own products lie 0.4 eV above the saddle. Its own record lists a doubt.", "r²SCAN+rVV10": -0.37, "HSE06-D3(BJ)": -0.25, "rev-vdW-DF2": -0.27, "RPBE": 0.36, "ωB97M-V": -0.37}, {"member": "NiCl₂", "note": "Cl* + CH₃COOH → CH₃COO* + HCl. H goes to a bridging Cl of the same Ni atom. In r²SCAN+rVV10 this path's own products lie 0.2 eV above the saddle.", "r²SCAN+rVV10": 0.08, "HSE06-D3(BJ)": 0.28, "rev-vdW-DF2": 0.31, "RPBE": 1.02, "ωB97M-V": 0.07}], "agreement": {"margin": 0.03, "all methods but RPBE": {"on_each_member's_sign": {"agree": 2, "disagree": 0}, "on_each_pair's_order": {"agree": 1, "disagree": 0}}, "all methods": {"on_each_member's_sign": {"agree": 1, "disagree": 1}, "on_each_pair's_order": {"agree": 1, "disagree": 0}}, "HSE06-D3(BJ) against r²SCAN+rVV10": {"on_each_member's_sign": {"agree": 2, "disagree": 0}, "on_each_pair's_order": {"agree": 1, "disagree": 0}, "mean_difference": 0.16, "mean_absolute_difference_as_percent_of_the_mean_size": 71.1, "mean_absolute_difference_in_changes_between_members_as_percent_of_their_mean_size": 17.8}, "rev-vdW-DF2 against r²SCAN+rVV10": {"on_each_member's_sign": {"agree": 2, "disagree": 0}, "on_each_pair's_order": {"agree": 1, "disagree": 0}, "mean_difference": 0.165, "mean_absolute_difference_as_percent_of_the_mean_size": 73.3, "mean_absolute_difference_in_changes_between_members_as_percent_of_their_mean_size": 28.9}, "ωB97M-V against r²SCAN+rVV10": {"on_each_member's_sign": {"agree": 2, "disagree": 0}, "on_each_pair's_order": {"agree": 1, "disagree": 0}, "mean_difference": -0.005, "mean_absolute_difference_as_percent_of_the_mean_size": 2.2, "mean_absolute_difference_in_changes_between_members_as_percent_of_their_mean_size": 2.2}, "RPBE against r²SCAN+rVV10": {"on_each_member's_sign": {"agree": 1, "disagree": 1}, "on_each_pair's_order": {"agree": 1, "disagree": 0}, "mean_difference": 0.835, "mean_absolute_difference_as_percent_of_the_mean_size": 371.1, "mean_absolute_difference_in_changes_between_members_as_percent_of_their_mean_size": 46.7}}}, {"quantity": "the adsorption energy, in eV", "methods_and_checks": ["A model of a step in thermal atomic layer etching. Materials and reagents are varied systematically, so this pair needn't be a known or workable etch. A star marks what is bound to the surface. Each gas is the one written molecule, though some would condense or form dimers, as those of Al and Ga do strongly. Plane-wave PAW DFT on slabs in the DFT code, with no zero-point terms. A learned potential proposed the structures, r²SCAN+rVV10 converged them, and any other method is a single point on those. This sort missed our check against the temperatures at which chlorosilanes begin to exchange Cl for F on fluoride powders, which tests only an order. Over 14 cases, the path's highest point over the free reagent in r²SCAN+rVV10 put 16 of 22 like pairs (73%) in the measured order, where the mark was 75% and chance gives 50%. No other reagent or sort of surface was tested. Si(CH₃)₄, which doesn't react, lay above SiCl₄ on 5 of the 5 fluorides that have both values, where the mark was 5 of 6. No single step's measured barrier was found. RPBE has no dispersion term, so can put a state that dispersion binds, as it does a large adsorbed molecule, far too high. The methods' agreement is therefore also counted without it. A search with twice the effort and another seed led DFT to a highest saddle or a product over 0.1 eV lower in 8 of 28 repeated cases (by up to 1.19 eV), and to another sort of outcome in 3. On bare oxides alone, it found a lower one in 4 of 7. "], "members": [{"member": "MgCl₂", "note": "Cl* + CH₃COOH → CH₃COO* + HCl. Its own record lists a doubt.", "r²SCAN+rVV10": -1.17, "HSE06-D3(BJ)": -1.11, "rev-vdW-DF2": -1.04, "RPBE": -0.58, "ωB97M-V": -1.13}, {"member": "NiCl₂", "note": "Cl* + CH₃COOH → CH₃COO* + HCl.", "r²SCAN+rVV10": -1.07, "HSE06-D3(BJ)": -0.95, "rev-vdW-DF2": -0.88, "RPBE": -0.34, "ωB97M-V": -1.02}], "agreement": {"margin": 0.03, "all methods but RPBE": {"on_each_member's_sign": {"agree": 2, "disagree": 0}, "on_each_pair's_order": {"agree": 1, "disagree": 0}}, "all methods": {"on_each_member's_sign": {"agree": 2, "disagree": 0}, "on_each_pair's_order": {"agree": 1, "disagree": 0}}, "HSE06-D3(BJ) against r²SCAN+rVV10": {"on_each_member's_sign": {"agree": 2, "disagree": 0}, "on_each_pair's_order": {"agree": 1, "disagree": 0}, "mean_difference": 0.09, "mean_absolute_difference_as_percent_of_the_mean_size": 8.0, "mean_absolute_difference_in_changes_between_members_as_percent_of_their_mean_size": 60.0}, "rev-vdW-DF2 against r²SCAN+rVV10": {"on_each_member's_sign": {"agree": 2, "disagree": 0}, "on_each_pair's_order": {"agree": 1, "disagree": 0}, "mean_difference": 0.16, "mean_absolute_difference_as_percent_of_the_mean_size": 14.3, "mean_absolute_difference_in_changes_between_members_as_percent_of_their_mean_size": 60.0}, "ωB97M-V against r²SCAN+rVV10": {"on_each_member's_sign": {"agree": 2, "disagree": 0}, "on_each_pair's_order": {"agree": 1, "disagree": 0}, "mean_difference": 0.045, "mean_absolute_difference_as_percent_of_the_mean_size": 4.0, "mean_absolute_difference_in_changes_between_members_as_percent_of_their_mean_size": 10.0}, "RPBE against r²SCAN+rVV10": {"on_each_member's_sign": {"agree": 2, "disagree": 0}, "on_each_pair's_order": {"agree": 1, "disagree": 0}, "mean_difference": 0.66, "mean_absolute_difference_as_percent_of_the_mean_size": 58.9, "mean_absolute_difference_in_changes_between_members_as_percent_of_their_mean_size": 140.0}}}, {"quantity": "the reaction energy, in eV", "methods_and_checks": ["A model of a step in thermal atomic layer etching. Materials and reagents are varied systematically, so this pair needn't be a known or workable etch. A star marks what is bound to the surface. Each gas is the one written molecule, though some would condense or form dimers, as those of Al and Ga do strongly. Plane-wave PAW DFT on slabs in the DFT code, with no zero-point terms. A learned potential proposed the structures, r²SCAN+rVV10 converged them, and any other method is a single point on those. This sort missed our check against the temperatures at which chlorosilanes begin to exchange Cl for F on fluoride powders, which tests only an order. Over 14 cases, the path's highest point over the free reagent in r²SCAN+rVV10 put 16 of 22 like pairs (73%) in the measured order, where the mark was 75% and chance gives 50%. No other reagent or sort of surface was tested. Si(CH₃)₄, which doesn't react, lay above SiCl₄ on 5 of the 5 fluorides that have both values, where the mark was 5 of 6. No single step's measured barrier was found. RPBE has no dispersion term, so can put a state that dispersion binds, as it does a large adsorbed molecule, far too high. The methods' agreement is therefore also counted without it. A search with twice the effort and another seed led DFT to a highest saddle or a product over 0.1 eV lower in 8 of 28 repeated cases (by up to 1.19 eV), and to another sort of outcome in 3. On bare oxides alone, it found a lower one in 4 of 7. "], "members": [{"member": "MgCl₂", "note": "Cl* + CH₃COOH → CH₃COO* + HCl. The surface after is in the lowest form that was found with the ligand on that atom, and not the path's own. r²SCAN+rVV10 chose that product, and in RPBE the path's own is lower. Its own record lists a doubt.", "r²SCAN+rVV10": -0.26, "rev-vdW-DF2": -0.19, "RPBE": 0.28, "HSE06-D3(BJ)": -0.16, "ωB97M-V": -0.27}, {"member": "NiCl₂", "note": "Cl* + CH₃COOH → CH₃COO* + HCl.", "r²SCAN+rVV10": 0.25, "HSE06-D3(BJ)": 0.38, "rev-vdW-DF2": 0.37, "RPBE": 0.63, "ωB97M-V": 0.22}], "agreement": {"margin": 0.03, "all methods but RPBE": {"on_each_member's_sign": {"agree": 2, "disagree": 0}, "on_each_pair's_order": {"agree": 1, "disagree": 0}}, "all methods": {"on_each_member's_sign": {"agree": 1, "disagree": 1}, "on_each_pair's_order": {"agree": 1, "disagree": 0}}, "rev-vdW-DF2 against r²SCAN+rVV10": {"on_each_member's_sign": {"agree": 2, "disagree": 0}, "on_each_pair's_order": {"agree": 1, "disagree": 0}, "mean_difference": 0.095, "mean_absolute_difference_as_percent_of_the_mean_size": 37.3, "mean_absolute_difference_in_changes_between_members_as_percent_of_their_mean_size": 9.8}, "HSE06-D3(BJ) against r²SCAN+rVV10": {"on_each_member's_sign": {"agree": 2, "disagree": 0}, "on_each_pair's_order": {"agree": 1, "disagree": 0}, "mean_difference": 0.115, "mean_absolute_difference_as_percent_of_the_mean_size": 45.1, "mean_absolute_difference_in_changes_between_members_as_percent_of_their_mean_size": 5.9}, "ωB97M-V against r²SCAN+rVV10": {"on_each_member's_sign": {"agree": 2, "disagree": 0}, "on_each_pair's_order": {"agree": 1, "disagree": 0}, "mean_difference": -0.02, "mean_absolute_difference_as_percent_of_the_mean_size": 7.8, "mean_absolute_difference_in_changes_between_members_as_percent_of_their_mean_size": 3.9}, "RPBE against r²SCAN+rVV10": {"on_each_member's_sign": {"agree": 1, "disagree": 1}, "on_each_pair's_order": {"agree": 1, "disagree": 0}, "mean_difference": 0.46, "mean_absolute_difference_as_percent_of_the_mean_size": 180.4, "mean_absolute_difference_in_changes_between_members_as_percent_of_their_mean_size": 31.4}}}]}